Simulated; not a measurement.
{"property": "capture of carriers at a defect's level", "host": "4H-SiC", "formula": "SiC", "space_group": "P6_3mc", "defect": "Ga on a site of Si next to an interstitial F", "symbol": "Ga_Si–F_i", "level": "(-1/-2)", "lies_on": "the hexagonal site of Si", "method": "Every value is calculated by DFT, and not measured, in our plane-wave PAW DFT code. Each is under its method's name: the screened hybrid HSE06; DD-r²SCAN, which is r²SCAN with a share of 1/ε∞ = 0.151 of unscreened exact exchange; the middle-range hybrid HISS; or plain r²SCAN, whose gap is too narrow. The cell has 160 sites, on r²SCAN's lattice, with a shifted 2×2×2 k-mesh and smooth cutoffs centred on 510 eV (HSE06 and HISS) and 570 eV (DD-r²SCAN and r²SCAN). Each charge's start came from a search of many sites, shapes and spins in r²SCAN and HSE06, on an earlier build. HSE06 relaxed those starts. To find two states that a downhill path joins, one charge's structure is then given the other charge and relaxed. Each method relaxed both states at those spins, and followed each along the line through the minima, with closed shells kept unpolarised. Lower electronic states were searched for at both minima's structures, and not at the other points. The points take a looser SCF tolerance than the default, which moved a test's energy by under 0.2 meV. Where the carrier leaves its orbital on the defect, the difference of the two curves is extended as a straight line. Levels have Kumagai and Oba's correction (Phys. Rev. B 89, 195205), and count from that method's own band edges. The ions beyond the cell are added, as a second vibration that a point charge displaces, to the relaxation energies, Huang–Rhys factors, light, barriers and cross-sections. Cross-sections follow Alkauskas, Yan and Van de Walle (Phys. Rev. B 90, 075202), on each method's anharmonic curves. All take HSE06's electron–phonon coupling with the bands within 26 meV of the edge, uncorrected for the cell's charge, and a point charge's Sommerfeld factor at HSE06's harmonic mean mass. That analysis is by our own code. There is no spin–orbit coupling, dispersion term, vibrational entropy or narrowing of the gap by vibrations.", "lab_check": {"result": "This kind missed most of the marks that were set before it was compared with measurements. Only its levels passed. The figures are HSE06's, mostly for Si, Ge and GaN, and no gate oxide or silicon nitride was checked.", "levels": "Passed in HSE06 and DD-r²SCAN, and missed in the other two. 55 of 57 were found, and missed by 0.13 eV on average (10% of the gap), and by up to 0.67. DD-r²SCAN's missed by 0.13, HISS's by 0.18 and r²SCAN's by 0.28. Differences within a host missed by 0.14 eV, which is 90% of their mean size, though those over 0.2 eV had the right sign in 93% of pairs. The only three in oxides (Ga₂O₃ and ZnO) were all about 0.4 eV too shallow (34 to 71% of their depth). HSE06's gaps of GaN and AlN are 8% too narrow, and the other hybrids' 5 to 16% too wide. Oxides' gaps may be further off.", "relaxation_energies": "Missed. 20 were too large by 0.17 eV on average (53% of the measured mean), as an offset and not a factor, and the other hybrids' were larger still. In GaN about 0.07 eV of that comes from how the measured ones are defined. Changes within a host were good to 28%, and those over 0.1 eV had the right sign in 96% of pairs. Ten phonon energies were 37% too low, largely as they leave out the ions beyond the cell.", "light": "Missed. All 16 energies were too low, by 0.45 eV on average (17%; DD-r²SCAN's missed by 12% and HISS's by 11%) and by up to 1.3 in ZnO, though changes over 0.2 eV within a host all had the right sign. Ten widths in GaN were within 11% on average, but their order was unreliable.", "cross_sections": "Missed badly. 30 of 44 got a value. The 16 that release under three times their relaxation energy were off by a median factor of 10, and by up to 10⁵. The other 14 were off by a median factor of about 6,000, and by up to 10¹⁰ or more, nearly all too low, as were all 7 at attractive centres.", "barriers": "Missed. The cross-sections' own had a value for only 11, which missed by 0.02 eV on average, or as much as their size. Of the 16 classical barriers on the curves, 8 were under 0.1 eV, and the rest were 0.12 to 2.3 eV. So a high barrier or a small cross-section here doesn't show that the real capture is slow."}, "known_error": "A random sample, of 69 levels of 25 defects, was repeated in HSE06 in a cell about twice as large, at one k-point. In gaps over 2 eV the levels moved by 0.3% of the gap on average, the relaxation energies by 1.5% of their mean and the barriers by 5% of theirs. In narrower gaps those were 1.3%, 7% and 27%, the last mostly in a few cases. Cross-sections typically moved under twofold, but at worst by over 10⁵ (in Ge). By the later, fuller set of those repeats, about one in nine distances between the minima, and one in seven Huang–Rhys factors, moved by 10% or more. Searching 26 crossings in all coordinates changed their barriers by about 20% of their mean, and lowered 5 by over 0.1 eV. In a small cell, VASP's HSE06 repeated 172 sums of the two relaxation energies to 0.3% of their mean in the wider gaps, and to 0.5% in the narrower. In one more it ended in another electronic state, and was 55% higher. A barrier that rests on an extended curve is rough. Searching 61 defects again, with three times the random moves, found a lower state at 7 of their 183 stable charges (4%).", "definitions": "Q is the mass-weighted distance along the straight line from the higher charge's minimum (x = 0) to the lower's (x = 1). A charge's relaxation energy is its energy at the other's structure above its own minimum. Its phonon energy is from the cell's curvature along Q about that minimum, and its Huang–Rhys factor counts the phonons in its relaxation. A barrier on the curves is the least classical energy at which the two states meet, with the carrier at its band's edge. Tunnelling or a crossing off the line can make a real activation energy far lower, and a repulsive centre's field adds to it. Marcus's is (released − λ)²/4λ, for the mean relaxation energy λ, where the two are within twofold. A capture is inverted if it releases more than the final charge's relaxation energy. Light's energies are vertical ones, between the level and that band's edge. They're given where they lie in the gap and both charges keep the carrier on the defect, and don't show that it glows. A width is at half height, for a Gaussian. It takes one vibration along the line for all those in the cell, and so is narrower than they would give wherever soft and stiff ones both take part. A cross-section is for direct capture by many phonons alone, into one final structure, and is the coefficient over √(3kT/m), with the density-of-states mass. It leaves out capture through excited or hydrogen-like states, other vibrations, Auger capture and light, so a real one can be far larger. The carrier is taken to be in its band, though many oxides trap holes by themselves. A host's atom between the sites, with an empty site beside it, has sometimes just swung aside by about 1 Å, with its bonds whole. A small v is a vacancy.", "notes_with_values_in_HSE06_unless_they_name_another_method": ["Some of these results are doubtful; see the notes after them."], "band_gap_eV": {"HSE06": 3.14, "DD-r²SCAN": 3.5, "HISS": 3.68, "r²SCAN": 2.61}, "level_above_valence_band_eV": {"HSE06": 1.11, "DD-r²SCAN": 1.29, "HISS": 1.45, "r²SCAN": 0.8}, "distance_between_the_minima_u½Å": {"HSE06": 2.61, "DD-r²SCAN": 2.69, "HISS": 3.0, "r²SCAN": 2.37}, "longest_move_of_an_atom_Å": {"HSE06": 0.25, "DD-r²SCAN": 0.26, "HISS": 0.29, "r²SCAN": 0.23}, "part_of_each_relaxation_energy_from_ions_beyond_the_cell_eV": 0.09, "states": [{"charge": -1, "net_spin_μB": 1, "structure_in_HSE06": "One Ga lies on a 4-fold site of Si, with 4 C at 1.94 to 2.51 Å and 1 F at 1.95 Å. One F lies between the sites, with 2 Si at 1.78 to 1.97 Å, 1 Ga at 1.95 Å and 3 C at 2.25 to 2.29 Å. Those two atoms are 1.95 Å apart.", "relaxation_energy_eV": {"HSE06": 0.57, "DD-r²SCAN": 0.62, "HISS": 0.82, "r²SCAN": 0.34}, "phonon_energy_meV": {"HSE06": 25, "DD-r²SCAN": 25, "HISS": 25, "r²SCAN": 24}, "Huang_Rhys_factor": {"HSE06": 20.0, "DD-r²SCAN": 22.0, "HISS": 30.0, "r²SCAN": 11.0}}, {"charge": -2, "net_spin_μB": 0, "structure_in_HSE06": "One Ga lies on a 4-fold site of Si, with 4 C at 1.98 to 2.06 Å and 1 F at 2.05 Å. One F lies between the sites, with 2 Si at 1.81 to 1.82 Å, 1 Ga at 2.05 Å and 4 C at 2.24 to 2.35 Å. Those two atoms are 2.05 Å apart.", "relaxation_energy_eV": {"HSE06": 1.11, "DD-r²SCAN": 1.17, "HISS": 1.35, "r²SCAN": 0.97}, "phonon_energy_meV": {"HSE06": 44, "DD-r²SCAN": 44, "HISS": 44, "r²SCAN": 44}, "Huang_Rhys_factor": {"HSE06": 24.0, "DD-r²SCAN": 25.0, "HISS": 30.0, "r²SCAN": 21.0}}], "electron_capture": {"reaction": "Ga_Si–F_i(-1) + e⁻ → Ga_Si–F_i(-2)", "centre": "repulsive", "energy_released_eV": {"HSE06": 2.03, "DD-r²SCAN": 2.21, "HISS": 2.23, "r²SCAN": 1.81}, "Marcus's_barrier_eV": {"HSE06": 0.42, "DD-r²SCAN": 0.48, "HISS": 0.3}, "emitted_light_eV": {"HSE06": 0.93, "DD-r²SCAN": 1.04, "HISS": 0.88, "r²SCAN": 0.84}, "its_width_at_0_K_eV": {"HSE06": 0.5, "DD-r²SCAN": 0.51, "HISS": 0.52, "r²SCAN": 0.49}, "absorbed_light_that_frees_the_carrier_eV": {"HSE06": 2.6, "DD-r²SCAN": 2.83, "HISS": 3.05, "r²SCAN": 2.14}, "direct_multiphonon_cross_section_at_300_K_cm²": {"HSE06": 1.3e-19, "DD-r²SCAN": 5.2e-20, "HISS": 2.2e-19, "r²SCAN": 2.5e-19}, "its_range_among_the_hybrids_in_decades": 0.6, "in_HSE06": {"coupling_eV_per_u½Å": 0.029, "coupling_taken_at": "Ga_Si–F_i(-1)", "Sommerfeld_factor_at_300_K": 0.014, "coefficient_at_300_K_cm³_per_s": 2.6e-12, "cross_section_cm²": {"150 K": 5.1e-21, "450 K": 7.6e-19}, "its_activation_energy_near_300_K_eV": 0.12}}, "hole_capture": {"reaction": "Ga_Si–F_i(-2) + h⁺ → Ga_Si–F_i(-1)", "centre": "attractive", "energy_released_eV": {"HSE06": 1.11, "DD-r²SCAN": 1.29, "HISS": 1.45, "r²SCAN": 0.8}, "barrier_rests_on_an_extended_curve_in": "HSE06, DD-r²SCAN, HISS and r²SCAN", "barrier_on_the_curves_eV": {"HSE06": "0.1 to 0.4, by where the extension begins", "DD-r²SCAN": "0.1 to 0.2, by where the extension begins", "HISS": "0.2 to 0.3, by where the extension begins", "r²SCAN": "0.0 to 0.2, by where the extension begins"}, "Marcus's_barrier_eV": {"HSE06": 0.02, "DD-r²SCAN": 0.04, "HISS": 0.03}, "emitted_light_eV": {"HSE06": 0.54, "DD-r²SCAN": 0.67, "HISS": 0.63, "r²SCAN": 0.46}, "its_width_at_0_K_eV": {"HISS": 0.35}, "absorbed_light_that_frees_the_carrier_eV": {"HSE06": 2.21, "DD-r²SCAN": 2.47, "HISS": 2.8, "r²SCAN": 1.77}, "no_cross_section": "The curves give none."}, "agreement_between_methods": {"the_level_lies": {"in the gap's lower half": "HSE06, DD-r²SCAN, HISS and r²SCAN"}, "the_electron's_capture_is": {"inverted": "HSE06, DD-r²SCAN, HISS and r²SCAN"}, "the_hole's_capture_is": {"inverted": "HSE06, DD-r²SCAN, HISS and r²SCAN"}, "range_of_λ_among_the_hybrids_as_percent_of_its_mean": 26}, "atoms_in_HSE06": {"orbital_that_takes_the_carrier": "By Löwdin's projections at x = 0.5 and one k-point, which can make like atoms differ, it has 46% on C4 (mostly p), 10% on Ga1 (mostly p), 6% on C1 (mostly p), 6% on C9 (mostly p) and 5% on C8 (mostly p), and 7% on the half of the atoms that is furthest from the defect.", "bonds_and_near_distances_that_change_most_Å_from_-1_to_-2": ["C4–Ga1 2.513 → 2.058", "Si2–F1 1.967 → 1.813", "Ga1–F1 1.951 → 2.047", "C3–Ga1 2.002 → 2.064", "C2–Ga1 1.998 → 2.055", "C1–Ga1 1.938 → 1.978"], "columns": "atom | place at x = 0, in Å from the defect's middle | move to x = 1, in Å | moments at x = 0 and 1, in μB | Bader charges likewise", "nearest_atoms": ["Ga1 | 0.17 0.93 -0.22 | -0.21 -0.08 -0.10 | 0.06 0.00 | 1.41 1.40", "F1 | -0.17 -0.93 0.22 | 0.14 -0.15 0.14 | 0.06 0.00 | -0.93 -0.98", "Si1 | -1.57 -1.92 -0.28 | 0.03 0.05 0.00 | 0.02 0.00 | 2.92 2.89", "C1 | -0.06 2.70 -0.98 | 0.02 0.02 0.01 | 0.04 0.00 | -2.60 -2.68", "Si2 | 1.47 -1.87 -0.30 | -0.01 0.01 0.02 | 0.00 0.00 | 2.88 2.89", "C2 | 1.68 -0.12 -1.00 | -0.04 0.01 0.00 | 0.00 0.00 | -2.62 -2.65", "C3 | -0.03 0.84 1.77 | -0.01 -0.01 -0.03 | 0.01 0.00 | -2.61 -2.63", "C4 | -1.88 -0.23 -1.07 | 0.17 0.11 0.07 | 0.49 0.00 | -2.26 -2.65", "C5 | -1.65 -1.93 1.65 | 0.00 0.00 0.01 | 0.00 0.00 | -2.80 -2.79", "C6 | -0.04 -2.88 -0.98 | 0.00 0.00 -0.02 | 0.00 0.00 | -2.82 -2.82", "C7 | 1.52 -1.90 1.62 | 0.05 -0.03 0.04 | 0.00 0.00 | -2.81 -2.79", "C8 | -3.14 -1.01 -3.46 | 0.01 0.01 0.00 | 0.04 0.00 | -2.83 -2.87", "C9 | -4.69 -0.12 -0.92 | 0.00 0.01 0.00 | 0.04 0.00 | -2.83 -2.88"]}, "curves_in_HSE06": {"columns": "x | Q in u½Å | the cell's energy in eV above its own minimum, of Ga_Si–F_i(-1) | of Ga_Si–F_i(-2). Brackets mark a point that the curve leaves out, as one charge's electrons are changing their state there or before it, and a dash one that wasn't obtained.", "points": ["-2.17 | -5.66 | 2.612 | (5.715)", "-1.62 | -4.23 | 1.415 | 4.399", "-1.08 | -2.82 | 0.609 | 3.165", "-0.52 | -1.37 | 0.141 | 1.989", "0.00 | 0.00 | 0.000 | 1.017", "0.25 | 0.65 | 0.032 | 0.627", "0.50 | 1.30 | 0.127 | 0.307", "0.75 | 1.96 | 0.283 | 0.085", "1.00 | 2.61 | (0.483) | 0.000", "1.33 | 3.47 | (0.658) | 0.196", "1.56 | 4.07 | – | 0.644", "1.79 | 4.66 | – | 1.452", "2.00 | 5.21 | – | 2.663"]}, "host_crystal": {"primitive_cell_Å": ["3.0779 0.0000 0.0000", "-1.5390 2.6655 0.0000", "0.0000 0.0000 10.0772"], "supercell_matrix": [[0, 4, 0], [2, -1, -1], [-5, -2, 0]], "nearest_image_Å": 12.3, "means_over_directions_in_r²SCAN": {"optical_permittivity": 6.64, "static_permittivity": 10.0, "mean_longitudinal_optical_phonon_meV": 121}, "masses_of_one_band_and_valley_in_HSE06": {"electron": {"density_of_states": 0.35, "harmonic_mean": 0.34}, "hole": {"density_of_states": 1.6, "harmonic_mean": 0.68}}}, "notes_on_the_results": {"notes_with_values_in_HSE06_unless_they_name_another_method": ["Ga_Si–F_i(-1) is never the lowest charge (a negative U), by at least 0.53 eV: 0 and -2 are equal at 1.37 eV from the valence band's edge, though their lowest states and its own aren't all on one kind of site.", "This Ga_Si–F_i(-2) lies 0.27 eV above the lowest that was found at that charge, which lies on the quasi-cubic site of Si. The level between the two charges' lowest states, which needs a change of site, is at 0.84 eV from the valence band's edge.", "In the search for starts this pair at -2 lay above its separated parts at every Fermi level, so there it isn't bound, and would last only while they can't move.", "In HSE06 the range of the hole's barrier includes an extension from a point at which two orbitals seem to mix, which tends to be too high.", "In HSE06, DD-r²SCAN and r²SCAN the carrier changes its orbital on the defect between the minima. The curves keep to one orbital, so barriers beyond that change are less sure."]}, "run_times": ["HSE06 relaxation and search for lower electronic states in our DFT code, 4 runs (161 atoms): 24 to 42 s each on one H100.", "HSE06 in our DFT code: both charges' relaxations, the points of both curves, and the searches for lower electronic states (161 atoms): 244 s on one H100.", "HSE06 relaxation of the perfect supercell, and band edges in the primitive cell, in our DFT code (160 atoms): 17 s on one H200.", "HSE06 electron–phonon couplings with the band edges in our DFT code (161 atoms): 145 s on one H100.", "DD-r²SCAN in our DFT code: both charges' relaxations, the points of both curves, and the searches for lower electronic states (161 atoms): 335 s on one H100.", "DD-r²SCAN relaxation of the perfect supercell, and band edges in the primitive cell, in our DFT code (160 atoms): 17 s on one H200.", "HISS in our DFT code: both charges' relaxations, the points of both curves, and the searches for lower electronic states (161 atoms): 296 s on one H100.", "HISS relaxation of the perfect supercell, and band edges in the primitive cell, in our DFT code (160 atoms): 24 s on one H200.", "r²SCAN in our DFT code: both charges' relaxations, the points of both curves, and the searches for lower electronic states (161 atoms): 1,218 s on 32 vCPUs (AMD EPYC 9755).", "r²SCAN relaxation of the perfect supercell, and band edges in the primitive cell, in our DFT code (160 atoms): 28 s on 32 vCPUs (AMD EPYC)."]}